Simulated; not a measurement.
{"formula": "Na2PdCl4", "space_group": "P4/ncc", "property": "orbital make-up of the electronic states", "method": {"name": "r²SCAN, with Löwdin's projections of the states", "program": "our DFT code", "known_error": "In our tests on 61 crystals, our DFT code and VASP agreed within 0.05 eV on a centre and 1 point on a share nine times in ten, but another choice of orbitals often changes a share by 10 to 60% of itself, and typically moves a centre by 0.1 eV, or by 0.3 for an early metal's d and 0.7 for a metal's p."}, "notes": ["Our DFT code projects the states on free atoms' orbitals, made orthogonal by Löwdin's method, and our own script averages over energy, so counts and shares are approximate.", "A shell's centre is the mean energy of the middle 80% of its filled states, over all its element's atoms, and its marks are the means around their 10% and 90% points. Its count includes its share of the bonds, so a formally empty shell has one too.", "Energies are from the valence-band top, and states are counted down to −12 eV, or −17 for Cl 3p. A shell may have gaps between its marks, so its centre is a mean and needn't be a level. Weight in a distant band can pull a mark far out, and the centre too.", "The shares of the highest filled and the lowest empty state are means over any states that are degenerate with them. Those within 0.3 eV can differ, since a flatter band nearby can outweigh that state.", "The rest of the states lies in shells that aren't named, such as most elements' outer s, or in no orbital, as between the atoms. Most metals' empty p shells aren't projected on, so their neighbours' counts and shares take in part of that weight.", "The remaining notes are on the crystal's structure and ground state.", "In our tests on compounds of Rh, Ir, Pd, Pt or Au with oxygen or a halogen, the gap in r²SCAN was typically 30 to 50% narrower than HSE06's, which may itself be too wide."], "caution": "The crystal's structure or ground state is in some doubt; see the notes after the results.", "structure": {"origin_choice": 2, "cell": {"a": 9.597, "c": 7.437}, "sites": [["Na", "8f", 0.0571, 0.9429, 0.25], ["Pd", "4c", 0.25, 0.25, 0.0663], ["Cl", "16g", 0.0144, 0.1947, 0.0707]], "relaxed_in": "r²SCAN", "starting_structure": "a measured one from the Crystallography Open Database"}, "values": {"filled_shells": {"Pd 4d": {"electrons_per_atom": 8.8, "centre_eV": -1.72, "lower_mark_eV": -4.5, "upper_mark_eV": -0.3}, "Cl 3p": {"electrons_per_atom": 5.5, "centre_eV": -2.64, "lower_mark_eV": -4.4, "upper_mark_eV": -1.1}}, "shares_within_0.3_eV_of_the_valence_band_top_percent": {"Pd 4d": 79, "Cl 3p": 14, "the rest": 7}, "shares_within_0.3_eV_of_the_conduction_band_bottom_percent": {"Cl 3p": 47, "Pd 4d": 46, "the rest": 7}, "shares_of_the_highest_filled_state_percent": {"Pd 4d": 81, "Cl 3p": 13, "the rest": 7}, "shares_of_the_lowest_empty_state_percent": {"Pd 4d": 48, "Cl 3p": 43, "the rest": 10}}, "ground_state": {"method": "r²SCAN", "program": "our DFT code", "energy_above_hull_meV_per_atom": 0, "magnetic_order": "none"}, "notes_on_the_results": {"notes": ["The remaining notes are on the crystal's structure and ground state.", "Only estimates put some other structures of this formula higher, so one may still be lower. They rest on stored DFT results in ABINIT's r²SCAN, shifted by a fit to the scale of our DFT code's r²SCAN. Only the shift depends on structures that a learned potential relaxed."]}, "run_times": {"this_property": ["Our DFT code, r²SCAN single point with density of states (28 atoms, 36 k-points, 288-point k-mesh for the density of states): 40 s on 16 vCPUs (AMD EPYC)."]}}